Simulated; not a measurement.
{"formula": "AcCr4Se8", "space_group": "R-3m", "property": "plasma frequency and Fermi velocity", "method": {"name": "r²SCAN+rVV10", "program": "The DFT code and BoltzTraP2 26.3.1", "known_error": "In our tests on 28 metals, its plasma frequencies missed the measured ones by 13% in the median and were mostly too high, most of all in the magnets Fe and FeSn, at 1.7 and 2.6 times the measured."}, "notes": ["BoltzTraP2 interpolated the bands from 198 irreducible k-points. The sums over the Fermi surface are at 300 K, without spin–orbit coupling. The plasma frequency is Drude's, unscreened. All electrons are taken to have one mean free path λ, which isn't calculated. Correlations that make electrons heavier are left out.", "These are the figures of the magnetic order that is given, and can change much with that order.", "The remaining notes are on the crystal's structure and ground state.", "Without a U, r²SCAN+rVV10 can turn an insulating sulfide or selenide with moments into a metal, as r²SCAN did GaV₄S₈ in our tests, though most such metals had no gap in HSE06 either.", "r²SCAN+rVV10 can give a metal moments that are too large, or that the real one lacks, and can choose the wrong order."], "caution": "The crystal's structure or ground state is in some doubt; see the notes after the results.", "values": {"plasma_frequency_eV": 1.13, "rms_fermi_velocity_1e5_m_per_s": 2.0, "resistivity_times_mean_free_path_1e-16_ohm_m2": 82.2, "lowest_plasma_frequency_eV": 0.37, "highest_plasma_frequency_eV": 1.36, "resistivity_times_mean_free_path_along_best_axis_1e-16_ohm_m2": 56.9, "resistivity_times_mean_free_path_along_worst_axis_1e-16_ohm_m2": 747, "spin_polarisation_of_current_percent": 67}, "structure": {"cell": {"a": 7.259, "c": 21.41}, "sites": [["Cr", "3a", 0, 0, 0], ["Cr", "9e", 0.5, 0, 0], ["Ac", "3b", 0, 0, 0.5], ["Se", "6c", 0, 0, 0.2661], ["Se", "18h", 0.1629, 0.8371, 0.0659]], "relaxed_in": "r²SCAN+rVV10", "starting_structure": "a calculated one from the Alexandria database"}, "ground_state": {"method": "r²SCAN+rVV10", "program": "dft", "energy_above_hull_meV_per_atom": 70, "magnetic_order": "ferromagnetic", "kind_of_order_is_decided_in_this_method": false}, "notes_on_the_results": {"notes": ["The plasma frequency is 1.36 eV in the ab plane and 0.37 along c, with a root mean square of 1.13.", "The resistivity times λ is 56.9 × 10⁻¹⁶ Ω m² in the ab plane and 747 along c, with a harmonic mean of 82.2.", "The mean plasma frequency is 1.03 eV for the majority spin and 0.46 eV for the minority spin, which add in squares. In these sums the two spins have 0.27 and 0.04 states per eV and atom, with root-mean-square velocities of 1.96 and 2.21 × 10⁵ m/s. With one relaxation time, the current's spin polarisation is 67%, in favour of the majority spin.", "The remaining notes are on the crystal's structure and ground state.", "The magnetic order is undecided, since the lowest states are too close to rank with confidence.", "The ground state's Fermi level lies about 0.3 eV below a gap of about 0.7 eV, with 1 hole between them for every 13 atoms."]}, "run_times": {"this_property": ["r²SCAN+rVV10 single point with band energies, 5 runs (13 atoms, 400 k-points, spin-polarised): from 34 s (bands at 32 k-points) to 2.8 min (bands at 320 k-points) on 16 vCPUs, summing to 7.1 min.", "BoltzTraP2, band interpolation and Boltzmann transport, 3 runs (13 atoms, 7 bands): from 3 s (32 irreducible k-points) to 4 s (198 irreducible k-points) on 4 vCPUs (AMD EPYC), summing to 10 s.", "Together these used 1.9 vCPU-hours."]}}